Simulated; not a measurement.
{"formula": "Cs3UI2Cl6", "space_group": "C2/m", "property": "magnetic ground state among collinear orders", "method": {"name": "r²SCAN+U (U = 1 eV on uranium)", "program": "dft", "known_error": "On oxides and halides of Ce and uranium we have tested it on only two measured magnets, which are too few to give its error."}, "notes": ["The moments are spins alone, and a site's is that within a sphere whose radius is about 0.4 of its atom's shortest bond.", "A label such as Cl1 counts that element's sites, in the structure's order.", "The values with spin–orbit coupling rest on a further run, with no atom moved and the spins started along c. All the others leave it out. A small change in an actinide's spin doesn't show that the coupling matters little.", "The moments on uranium are the spins alone, without the orbital moment, which opposes the spin and is usually as large or larger. The real moments on uranium, and their order, may be quite different, or they may vanish.", "The ground state's two gaps alone don't show whether spin–orbit coupling has inverted the bands.", "In our tests on UO₂, CeO₂ and CeF₃, the gap in r²SCAN+U was about 1 to 3 eV too narrow (against the measured gaps in Chen and Kaltsoyannis, J. Phys. Chem. C 126, 11426, 2022; Lukens et al., Chemical Science, 2023; and Itoh et al., Journal of Luminescence, 2009).", "With spin–orbit coupling a gap in r²SCAN+U is usually too narrow, unless the bands are inverted, so it needn't be nearer the real one than the gap without."], "caution": "Some of these results are doubtful; see the notes after them.", "structure": {"cell": {"a": 18.478, "b": 9.639, "c": 5.921, "beta": 89.32}, "sites": [["Cs", "2a", 0, 0, 0], ["Cs", "4f", 0.25, 0.25, 0.5], ["U", "2d", 0, 0.5, 0.5], ["I", "4i", 0.2011, 0, 0.988], ["Cl", "4i", 0.3902, 0, 0.2516], ["Cl", "8j", 0.0618, 0.3105, 0.2669]], "relaxed_in": "r²SCAN+U (U = 1 eV on uranium)", "starting_structure": "a calculated one from the Alexandria database"}, "values": {"magnetic_order": "ferromagnetic", "kind_of_order_is_decided_in_this_method": false, "net_moment_μB_per_formula_unit": 1.0, "magnetisation_T": 0.022, "site_moments_μB": {"U": 1.15, "Cl1": -0.05, "Cl2": -0.04}, "with_spin_orbit": {"sizes_of_spin_moments_μB": {"U": 1.05}, "net_spin_moment_μB_per_formula_unit": 0.93}, "without_it_on_the_same_k_points": {"sizes_of_spin_moments_μB": {"U": 1.15}, "net_spin_moment_μB_per_formula_unit": 1.0}}, "ground_state": {"method": "r²SCAN+U", "program": "dft", "energy_above_hull_meV_per_atom": 98}, "notes_on_the_results": {"notes": ["The lowest orders that were compared lie within 1 meV per magnetic atom of each other, so in this method the crystal would order only below about 10 K, if at all, unless other pairs of spins couple more strongly.", "The magnetic order is undecided, since the lowest states are too close to rank with confidence. One of them has opposed spins and no net moment, and the values are for another.", "This is the lowest state found from seven collinear starts. With the full k-points, and relaxed only where that promised a gain, the best other state, in which the share of U–U pairs that are opposed is none at 5.92 Å, none at 9.64 Å and all at 10.42 Å, lies within 0.1 meV per U of it.", "The electrons with a U may settle in several states, and this is the lowest that a search found in this cell."]}}